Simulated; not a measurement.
{"formula": "Mg6NiAu5", "space_group": "Cmmm", "property": "optical response and colour of a metal", "method": {"name": "r²SCAN", "program": "dft", "known_error": "In our tests on 21 metals, its reflectance near 633 nm missed the measured one by 4 percentage points in the median, but by 19 to 28 in copper, TiN and AuAl₂, and in an earlier test by 38 in VN."}, "notes": ["The spectrum is that of independent particles, without local fields or spin–orbit coupling. The free electrons' damping isn't calculated, but taken as 0.1 eV. The transitions between bands are smeared by 0.1 eV, and their lifetimes, which would smooth peaks and dips, are left out.", "A reflectance is a flat surface's at normal incidence, and the colour is that of its mirror reflection in daylight. They and ε are means over polarisations. The film is free-standing and has that mean ε, and the sunlight is AM1.5G. The sphere is far smaller than the wavelength, and a value for a range is a mean over photon energy. The dip is the lowest clear local minimum from 390 to 750 nm, and its place is only rough.", "r²SCAN puts the filled d bands of Au too high, so any transitions from them begin too low, in a true metal by some tenths of an eV.", "The lowest plasmon is taken as the first energy at which ε₁ rises through zero with an ε₂ under 2, or under 5 if that zero is sharp."], "structure": {"cell": {"a": 4.552, "b": 13.673, "c": 6.512}, "sites": [["Mg", "4k", 0, 0, 0.2461], ["Mg", "8n", 0, 0.3372, 0.243], ["Ni", "2b", 0.5, 0, 0], ["Au", "2c", 0.5, 0, 0.5], ["Au", "4i", 0, 0.1613, 0], ["Au", "4j", 0, 0.1712, 0.5]], "relaxed_in": "r²SCAN", "starting_structure": "a calculated one from the Alexandria database"}, "values": {"unscreened_plasma_energy_of_free_electrons_eV": 7.73, "least_unscreened_plasma_energy_over_polarisations_eV": 7.59, "polarisation_of_plasmon_and_onset": "none, as they are those of the mean ε", "lowest_plasmon_eV": null, "interband_onset_eV": null, "reflectance_percent": {"450 nm": 82, "550 nm": 81, "633 nm": 79, "650 nm": 79}, "permittivity_at_633_nm": {"ε1": -24, "ε2": 20}, "dip_in_reflectance": {"wavelength_nm": 740, "reflectance_percent": 76}, "interband_ε2": {"0.5 eV": 29, "0.75 eV": 26, "1 eV": 27, "1.25 eV": 30, "1.5 eV": 27, "2 eV": 18, "3 eV": 4.2, "5 eV": 2.6}, "plasmonic_quality_−ε1/ε2_at_633_nm": 1.2, "colour_CIELAB": {"L*": 92, "a*": -1, "b*": -1, "C*": 1}, "sunlight_absorbed_by_an_opaque_piece_percent": 19, "daylight_through_a_10_nm_film_percent": 21, "width_of_hyperbolic_range_eV": 0.0, "absorption_of_a_small_sphere_in_water_um2_per_um3": {"400 to 700 nm": 10, "700 to 1350 nm": 2.8}, "mean_interband_ε2_from_800_to_2500_nm": 27}, "ground_state": {"method": "r²SCAN", "program": "dft", "energy_above_hull_meV_per_atom": 31, "magnetic_order": "none"}, "notes_on_the_results": {"notes": ["The free electrons' plasma energy is 7.73 eV (7.9 along a, 7.7 along b and 7.6 along c). The mean ε₁ first rises through zero at 8.16 eV, but with an ε₂ of 2.1 that is too damped to count as a plasmon. With such a loss a zero counts only if its width is under a fifth of its energy, and this one's width is more than that energy. The mean ε has no plasmon up to 22 eV.", "Up to 8 eV, the mean ε₂ of the transitions between bands has a local peak of 3.7 at 5.7 eV. It is already over 1 at 0.3 eV, the lowest energy that is looked at, so no onset is given.", "Between 0.5 and 5 eV, a small sphere of it in water absorbs with its most prominent peak at 4.25 eV, where its cross-section for each volume is 196 μm² per μm³ and ε is −3.3 + 2.3i. The sphere's plasmon needs ε₁ near −3.5 and a small ε₂.", "The remaining notes are on the crystal's structure and ground state.", "The crystal's relaxation began in space group P2/m with 12 atoms in the primitive cell, and ended within 0.03 Å of the higher symmetry of space group Cmmm."]}, "run_times": {"this_property": ["r²SCAN single point with independent-particle optics (12 atoms, 320 k-points, 160-point k-mesh for the optics, 155 bands, k·p interpolation between the k-points): 65 s on 16 vCPUs (AMD EPYC)."]}}